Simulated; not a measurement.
{"series": "SiClN(C(CH3)(NCH(CH3)2))(CH(CH3)2)*, on the clean faces of conductors", "what_changes": "the face", "about": "These values are gathered from the members' own records, and the series may have further members that aren't given here. A pair of members is compared in the methods that have both. The methods disagree on it if two put it in opposite orders, each by more than any stated margin, and it's otherwise too close to tell if one is within that margin. Signs are counted likewise. A percentage is null where the mean size is within the margin. Agreement between methods doesn't show that they're right.", "quantities": [{"quantity": "the energy of 8 CH4(g) + 2 NH3(g) + SiH4(g) + HCl(g) → SiClN(C(CH3)(NCH(CH3)2))(CH(CH3)2)* + 13 H2(g), in eV", "methods_and_checks": ["Plane-wave PAW DFT. rev-vdW-DF2 made the structures and vibrations, from starts that learned potentials proposed, and r²SCAN+rVV10, optB88-vdW and RPBE are single points on those structures. optB88-vdW is close kin to rev-vdW-DF2, so their agreement shows little, and RPBE has no dispersion, so it binds large fragments too weakly. A star marks what is adsorbed. Each fragment is alone in its cell on a clean face, where a film that grows is crowded and rough. Energies are electronic, with no zero-point energy unless they say so. Against 9 binding energies of H, O and small molecules on Ru, Rh and Ir, derived from measurements, the mean absolute error was 0.33 eV (29% of the mean size) in rev-vdW-DF2, 0.49 (43%) in r²SCAN+rVV10, 0.33 (29%) in optB88-vdW and 0.29 (25%) in RPBE. In rev-vdW-DF2, all of them were too strong. RPBE's error is mostly that of NH₃ and two alkanes, which it binds too weakly or not at all. In rev-vdW-DF2, 7 differences between them of over 0.2 eV (0.61 on average) were 25% off, and 100% had the right sign. So rev-vdW-DF2 missed our pass mark (0.2 eV and 25%, with differences under 50% off and 85% right in sign). Trends between faces are barely tested. No measured case had a halogen, a precursor or a large ligand, or was on Mo or a compound."], "members": [{"member": "CoSi(100)", "rev-vdW-DF2": 3.49, "r²SCAN+rVV10": 4.14, "optB88-vdW": 3.41, "RPBE": 7.54}, {"member": "NiSi(010)", "rev-vdW-DF2": 3.37, "r²SCAN+rVV10": 3.91, "optB88-vdW": 3.2, "RPBE": 7.43}, {"member": "NiSi(111)", "note": "It moves an atom of the slab by 1.02 Å, so it doesn't simply lie on the face as that was cut.", "rev-vdW-DF2": 3.44, "r²SCAN+rVV10": 4.08, "optB88-vdW": 3.31, "RPBE": 7.48}, {"member": "NiSi₂(111)", "rev-vdW-DF2": 4.45, "r²SCAN+rVV10": 5.23, "optB88-vdW": 4.25, "RPBE": 8.18}, {"member": "δ-Ni₂Si(100)", "rev-vdW-DF2": 3.04, "r²SCAN+rVV10": 3.58, "optB88-vdW": 2.96, "RPBE": 6.97}], "agreement": {"margin": 0.05, "all methods but RPBE": {"on_each_member's_sign": {"agree": 5, "disagree": 0}, "on_each_pair's_order": {"agree": 9, "disagree": 0, "too_close_to_tell": 1}}, "all methods": {"on_each_member's_sign": {"agree": 5, "disagree": 0}, "on_each_pair's_order": {"agree": 8, "disagree": 0, "too_close_to_tell": 2}}, "r²SCAN+rVV10 against rev-vdW-DF2": {"on_each_member's_sign": {"agree": 5, "disagree": 0}, "on_each_pair's_order": {"agree": 9, "disagree": 0, "too_close_to_tell": 1}, "mean_difference": 0.63, "mean_absolute_difference_as_percent_of_the_mean_size": 17.7, "mean_absolute_difference_in_changes_between_members_as_percent_of_their_mean_size": 20.1}, "optB88-vdW against rev-vdW-DF2": {"on_each_member's_sign": {"agree": 5, "disagree": 0}, "on_each_pair's_order": {"agree": 9, "disagree": 0, "too_close_to_tell": 1}, "mean_difference": -0.132, "mean_absolute_difference_as_percent_of_the_mean_size": 3.7, "mean_absolute_difference_in_changes_between_members_as_percent_of_their_mean_size": 11.2}, "RPBE against rev-vdW-DF2": {"on_each_member's_sign": {"agree": 5, "disagree": 0}, "on_each_pair's_order": {"agree": 8, "disagree": 0, "too_close_to_tell": 2}, "mean_difference": 3.96, "mean_absolute_difference_as_percent_of_the_mean_size": 111.4, "mean_absolute_difference_in_changes_between_members_as_percent_of_their_mean_size": 26.5}}}]}